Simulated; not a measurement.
{"property": "core-level binding energies and their shifts (XPS)", "surface": "bare Co(0001)", "species": "SiHMe3 (trimethylsilane), after a reaction on the surface. It is split into C3H9Si (bonded to the surface's Co) and H (bonded to the surface's Co). Within the adsorbate 1 Si–H bond opened.", "structure_from": "r²SCAN+rVV10 in our DFT code relaxed it, after a search with a learned potential. That search was for the whole adsorbate and met this product on the way, so other products may lie lower, and the barrier to it wasn't calculated. In that functional it lies at -1.55 eV from the clean slab and the free adsorbate.", "series": ["Core levels of the products of the adsorption of trimethylsilyl compounds, Me3SiX, on bare Co(0001), changing the group X", "Core levels of the products of the adsorption of the methylsilanes on bare Co(0001), changing the number of methyl groups", "Core levels of the products of the adsorption of SiHMe3 on the close-packed faces of bare metals, changing the metal", "Core levels of the products of the adsorption of SiHMe3 on the metals, nitrides and oxides that meet in selective deposition, changing the surface"], "slab": "The slab was cut from the bulk crystal, with 4 atomic layers. The lowest 2 are held at the bulk's places. Here its cell has 64 Co, Si, 10 H and 3 C in all, on 0.84 nm², which makes 1.19 of the added species per nm².", "definition": "A binding energy is the energy that takes one electron out of that atom's core shell, with the other electrons relaxed and the nuclei held, as in the main line of an X-ray photoelectron spectrum (XPS). It counts from the Fermi level. For a shift from a gas, the clean face's work function is added. A shift is this line less the other, so that a positive one is a higher binding energy. Its initial-state part is the change in the depth of the shell's Kohn–Sham level without a hole, and its final-state part is the rest, which is negative where the hole is better screened. Satellites, multiplets and vibrations are left out.", "method": "Plane-wave PAW DFT in VASP 6.6.1, in r²SCAN, RPBE and PBEsol, all on that one structure, with a cutoff of 450 eV, real-space projectors, Gaussian smearing of 0.15 eV, a shifted 3×3 mesh, and the Coulomb kernel cut off across the vacuum. The PAW files are Co, Si_GW, H and C. Each energy is the difference of two self-consistent total energies, with and without the hole (ΔSCF). The hole is spherical and has no spin, and the rest of the core is frozen. The runs are spin-polarised, with a free moment. The electron goes to the Fermi level. Our own classical correction, for a charge and its mirror image with the calculated dipole, takes out the repulsion of the hole's periodic images. Charges are Bader's, from critic2, and count the hole's own. They're only a rough guide to a shift, since a hole makes its atom's basin swell, and the border between two atoms of one element moves easily. So a species' gain of Bader electrons overstates what the hole draws from the slab, most of all where its atom is bonded to the surface. A bond here is a distance within about 0.4 Å of the sum of two covalent radii. For H that is 0.3 Å, so a line's fragment may be named without an H that bridges to the surface.", "scale": "The calculation gives only differences, so each functional is made to match one measured line of each element, which no shift depends on: Si 2p3/2 at 107.1 eV in SiH4 gas (our estimate from the 107.3 eV that Ozaki et al., 2016 give for Si 2p, which we take for the doublet's centre); C 1s at 290.84 eV in CH4 gas (as given by Wang and Chong, 2025); Co 2p3/2 at 778.06 eV from the Fermi level in CoTe₂ (as given by Shelke et al., 2025).", "known_errors": "Our lab check was on faces of metals, clean and with atoms or small molecules. r²SCAN missed 19 measured shifts of the substrate's own top atoms by 0.07 eV on average, or 20% of their mean size (RPBE by 0.06 eV and PBEsol by 0.06 eV), and by 0.1 at most, and had the right sign in 15 of the 15 of 0.2 eV or more. It missed 34 binding energies by 0.20 eV on average, or 0.05% (RPBE by 0.26 eV and PBEsol by 0.27 eV), and by 0.7 at most. In a change of those from one species or surface to another it missed by 0.29 eV, or 23% of the changes' mean size. That met our own marks. It had no case like this one, with such a species on this sort of substrate, so these values' errors may be larger. The scale of Co is set in a metallic crystal, and carries over to other materials less well. On such scales r²SCAN's binding energies of gases were off from measurements by -0.1 to +0.1 eV for Sn, -1.2 to -0.3 eV for Ti, -1.1 to -0.3 eV for Cr, +0.3 to +0.4 eV for Fe and +0.2 to +0.9 eV for Co (at most 0.3%), and no other element was tested. A distance between such a line and another element's has that error too, and shifts between like compounds should be surer. On the molecules by which we chose the PAW files, r²SCAN's shifts differed on average from those of all-electron PySCF, whose whole core relaxes, by 0.18 eV for Si (7%; 6 molecules; 0.11 eV in the final-state part alone), 0.05 eV for C (1%; 10 molecules; 0.03 eV in the final-state part alone) and 0.04 eV for Co (5%; 2 molecules; 0.17 eV in the final-state part alone). In tests on Al, Cu or Ru, a line moved by 0.02 eV on average and 0.07 at most with the holes twice as far apart, at the same coverage (6 holes, in PBEsol); by 0.01 eV on average and 0.02 at most with a finer k-mesh (6 holes, in PBEsol); by 0.04 eV on average and 0.14 at most with a cutoff of 600 eV and exact projectors (6 holes, in r²SCAN). At the top of a tall species the holes' distance moved one by 0.11 eV. No thicker slab of a metal was tested. No shift of a surface species from a free molecule was checked against measurements, and such a one also has the error of the face's vacuum level. The lines are for this coverage, and include the field of the species in the other cells. In three PBEsol tests outside metals, a quarter of the coverage moved a line by 0.14 to 0.37 eV, or 14 to 27% of the species' change to the vacuum level. A line also depends on its structure: bonds 0.02 Å shorter moved one molecule's Hf 4f by 0.22 eV.", "substrate": {"about": "Its own lines are of a hole in a supercell of 36 atoms of the bulk crystal, at the slab's calculated lattice. The scales' crystals have lattices of their own, so even a pure metal's line can differ a little from the one that sets its scale.", "binding_energy_eV": {"Co 2p3/2": {"r²SCAN": 778.42, "RPBE": 778.29, "PBEsol": 778.35}}, "clean_face's_work_function_eV": {"r²SCAN": 5.01, "RPBE": 4.78, "PBEsol": 5.1}, "work_function_with_the_species_in_r²SCAN_eV": 4.58}, "lines": [{"line": "Si 2p3/2", "atom": "Si1", "which_is": "Si in C3H9Si, bonded to 3 C, and to 3 Co of the surface", "atoms_like_it_with_itself": 1, "bond_lengths_ang": {"C": [1.89, 1.9, 1.9], "surface Co": [2.51, 2.65, 2.73]}, "height_over_the_clean_face's_outermost_heavy_atom_ang": 2.3, "binding_energy_eV": {"r²SCAN": 99.37, "RPBE": 99.46, "PBEsol": 99.48}, "shifts": [{"from": "free SiHMe3's Si bonded to H and 3 C", "eV": {"r²SCAN": -1.58, "RPBE": -1.68, "PBEsol": -1.41}, "initial-state_part_in_r²SCAN_eV": 1.31, "final-state_part_in_r²SCAN_eV": -2.89}], "in_r²SCAN": {"bader_charge_without_and_with_the_hole_e": [2.0, 1.1], "species'_gain_of_bader_electrons_with_the_hole": 0.84, "correction_for_the_hole's_images_already_included_eV": -0.05}}, {"line": "C 1s", "atom": "C2", "which_is": "C in C3H9Si, bonded to 3 H and Si", "atoms_like_it_with_itself": 3, "bond_lengths_ang": {"H": [1.09, 1.09, 1.1], "Si": [1.9]}, "height_over_the_clean_face's_outermost_heavy_atom_ang": 3.0, "binding_energy_eV": {"r²SCAN": 283.4, "RPBE": 283.47, "PBEsol": 283.41}, "shifts": [{"from": "free SiHMe3's C bonded to 3 H and Si", "eV": {"r²SCAN": -1.51, "RPBE": -1.66, "PBEsol": -1.47}, "initial-state_part_in_r²SCAN_eV": 0.88, "final-state_part_in_r²SCAN_eV": -2.39}], "in_r²SCAN": {"bader_charge_without_and_with_the_hole_e": [-0.76, -1.41], "species'_gain_of_bader_electrons_with_the_hole": 0.5, "range_of_the_like_atoms'_initial-state_shifts_from_this_one_eV": [-0.08, 0.0], "correction_for_the_hole's_images_already_included_eV": -0.11}}, {"line": "Co 2p3/2", "atom": "Co3", "which_is": "surface Co bonded to H and 9 Co, and to Si of the species", "atoms_like_it_with_itself": 1, "bond_lengths_ang": {"H": [1.76], "Co": "2.45 to 2.50", "species Si": [2.65]}, "height_over_the_clean_face's_outermost_heavy_atom_ang": 0.1, "doubt": "The atom has a moment, so its measured line is split by the hole's spin, and this is only about the mean of those parts.", "binding_energy_eV": {"r²SCAN": 778.32, "RPBE": 778.12, "PBEsol": 778.15}, "shifts": [{"from": "the substrate's own line", "eV": {"r²SCAN": -0.1, "RPBE": -0.17, "PBEsol": -0.2}, "initial-state_part_in_r²SCAN_eV": -0.09, "final-state_part_in_r²SCAN_eV": -0.01}], "in_r²SCAN": {"bader_charge_without_and_with_the_hole_e": [0.07, -0.04], "moment_without_and_with_the_hole_muB": [1.75, 0.37], "correction_for_the_hole's_images_already_included_eV": 0.0}}, {"line": "Co 2p3/2", "atom": "Co4", "which_is": "surface Co bonded to H and 9 Co", "atoms_like_it_with_itself": 2, "bond_lengths_ang": {"H": [1.73], "Co": "2.40 to 2.50"}, "height_over_the_clean_face's_outermost_heavy_atom_ang": 0.0, "doubt": "The atom has a moment, so its measured line is split by the hole's spin, and this is only about the mean of those parts.", "binding_energy_eV": {"r²SCAN": 778.33, "RPBE": 778.15, "PBEsol": 778.18}, "shifts": [{"from": "the substrate's own line", "eV": {"r²SCAN": -0.08, "RPBE": -0.14, "PBEsol": -0.17}, "initial-state_part_in_r²SCAN_eV": -0.09, "final-state_part_in_r²SCAN_eV": 0.01}], "in_r²SCAN": {"bader_charge_without_and_with_the_hole_e": [0.07, -0.05], "moment_without_and_with_the_hole_muB": [1.81, 0.47], "correction_for_the_hole's_images_already_included_eV": 0.0}}, {"line": "Co 2p3/2", "atom": "Co5", "which_is": "surface Co bonded to 9 Co, and to Si of the species", "atoms_like_it_with_itself": 2, "bond_lengths_ang": {"Co": "2.43 to 2.50", "species Si": [2.73]}, "height_over_the_clean_face's_outermost_heavy_atom_ang": 0.1, "doubt": "The atom has a moment, so its measured line is split by the hole's spin, and this is only about the mean of those parts.", "binding_energy_eV": {"r²SCAN": 778.29, "RPBE": 778.12, "PBEsol": 778.16}, "shifts": [{"from": "the substrate's own line", "eV": {"r²SCAN": -0.12, "RPBE": -0.17, "PBEsol": -0.19}, "initial-state_part_in_r²SCAN_eV": -0.12, "final-state_part_in_r²SCAN_eV": 0.0}], "in_r²SCAN": {"bader_charge_without_and_with_the_hole_e": [0.04, -0.07], "moment_without_and_with_the_hole_muB": [1.85, 0.5], "correction_for_the_hole's_images_already_included_eV": 0.0}}], "agreement_of_the_functionals": {"shifts_whose_sign_they_agree_on": 3, "shifts_whose_sign_they_disagree_on": 0, "other_shifts_within_0.1_eV_of_zero_in_one_or_more": 2, "their_mean_span": "0.14 eV, or 21% of the shifts' mean size"}, "clean_face's_top_atoms'_binding_energies_in_r²SCAN_eV": ["Co bonded to 9 Co, 0.0 Å deep: 778.28", "Co bonded to 12 Co, 1.9 Å deep: 778.47"], "structure": {"about": "In Å, with z along the outward normal. The atoms with lines are numbered, and the rest of the species and the slab's nearest atoms follow.", "cell_ang": [[9.853, 0.0, 0.0], [-4.927, 8.533, 0.0], [0.0, 0.0, 21.0]], "atoms": ["Si1 0.00 0.00 0.00", "C2 1.22 -1.25 0.74", "Co3 -1.18 -0.96 -2.16", "Co4 0.05 -3.13 -2.25", "Co5 1.29 -0.96 -2.20", "C -1.65 -0.34 0.86", "H -2.37 0.45 0.66", "H -1.44 -0.34 1.94", "H -2.11 -1.30 0.61", "C 0.54 1.67 0.73", "H -0.09 2.51 0.44", "H 1.58 1.92 0.49", "H 0.46 1.55 1.82", "H 2.24 -1.18 0.35", "H 1.26 -1.02 1.81", "H 0.88 -2.28 0.62", "H -1.20 -2.47 -1.25", "Co 0.04 -4.52 -4.20", "Co 1.27 -2.39 -4.18", "Co -1.19 -2.39 -4.20", "Co 0.04 -0.27 -4.17", "Co 2.49 -0.27 -4.20", "Co 1.28 -5.24 -2.29", "Co 0.04 1.15 -2.23", "Co 2.50 -3.11 -2.30", "Co -2.42 1.16 -2.28", "Co 3.74 -0.98 -2.30", "Co 2.51 1.17 -2.30", "Co -1.19 -5.26 -2.29", "Co -2.42 -0.27 -4.19", "Co -3.66 -0.97 -2.29", "Co -2.43 -3.11 -2.26", "Co -1.19 3.29 -2.30", "Co 1.28 3.29 -2.31", "Co 2.50 -4.53 -4.21", "Co 2.50 4.01 -4.21", "Co 1.27 1.87 -4.21", "Co 3.73 -2.39 -4.22", "Co -1.19 1.87 -4.20", "Co -3.66 -2.40 -4.21"]}, "run_times": ["the ground state of a slab in VASP, in PBEsol and then RPBE and then r²SCAN (78 atoms): 5,027 s on 16 vCPUs (Intel Xeon).", "a core hole of a slab in VASP, in PBEsol and then RPBE and then r²SCAN, 5 runs (78 atoms): 3,539 to 7,224 s each on 16 vCPUs (AMD EPYC, Intel Xeon)."]}